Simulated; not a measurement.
{"formula": "Rb2NaBiF6", "space_group": "Fm-3m", "property": "lattice thermal conductivity", "of": {"temperature_K": 300}, "method": {"name": "harmonic phonons by finite displacements in r²SCAN", "program": "Our DFT code for the forces and phonopy 4.13 for the interpolation, with our own scripts for the force constants and sums", "known_error": "In our tests of r²SCAN, 11 of 136 crystals with a measured structure had an imaginary mode, and in 7 crystals whose lowest mode was at 20i to 73i cm⁻¹, VASP's lay within 9 cm⁻¹ of it."}, "notes": ["The vibrations are calculated without spin–orbit coupling, which can shift them with such heavy atoms.", "The remaining notes are on the crystal's structure and ground state.", "Without spin–orbit coupling, the gap in r²SCAN of a compound of Pb, Bi or Po can be far wider than the real one, as it is in PbTe and Bi₂Te₃.", "With spin–orbit coupling a gap in r²SCAN is usually too narrow, so it needn't be nearer the real one than the gap without."], "caution": "Some of these results are doubtful; see the notes after them.", "structure": {"cell": {"a": 8.983}, "sites": [["Rb", "8c", 0.25, 0.25, 0.25], ["Na", "4a", 0, 0, 0], ["Bi", "4b", 0.5, 0.5, 0.5], ["F", "24e", 0.2496, 0, 0]], "relaxed_in": "r²SCAN", "starting_structure": "a measured one from the Crystallography Open Database"}, "values": {"conductivity_W_per_m_K": null}, "ground_state": {"method": "r²SCAN", "program": "our DFT code", "energy_above_hull_meV_per_atom": 16, "magnetic_order": "none"}, "notes_on_the_results": {"notes": ["No conductivity was calculated, since the Boltzmann equation needs every phonon to be real.", "There are imaginary modes at 8 of the 8 wavevectors that were calculated. The lowest calculated mode is 64i cm⁻¹ at Γ. It has 100% of its kinetic energy on F. F moves furthest. So the crystal would distort at 0 K, unless zero-point motion prevents it. Heat can make such a structure stable, which harmonic phonons can't show."]}, "run_times": {"this_property": ["Our DFT code, r²SCAN single point, 13 runs: from 7 s (10 atoms, 4×4×4 k-mesh) to 24 s (20 atoms, 32 k-points) on 4 vCPUs (AMD EPYC), summing to 3.8 min.", "Our DFT code, r²SCAN single point, 25 runs (40 atoms, 16 k-points): 14 to 23 s each on 16 vCPUs (AMD EPYC), summing to 6.8 min.", "Our DFT code, r²SCAN DFPT permittivity and Born charges with their ground state (10 atoms, 4×4×4 k-mesh, further k-points of its own for the field's response): 15 s on 4 vCPUs (Intel Xeon Platinum 8488C).", "phonopy, phonon spectrum and thermal properties from given force constants (10 atoms): 2 s on 4 vCPUs (Intel Xeon).", "phonopy, phonon density of states from given force constants (10 atoms): 3 s on 4 vCPUs (Intel Xeon).", "Together these used 2.1 vCPU-hours."]}}